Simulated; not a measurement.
{"material": "amorphous Hf₇₇Nb₂₃ oxide", "nominal_atomic_percent": {"Hf": 24.72, "Nb": 7.38, "O": 67.9}, "how_its_cells_were_made": "The learned potential PET-MAD-S 1.6 cooled 6 melts of about 102 atoms (starting temperature 4100 to 4400 K) at 89 to 98 K/ps, with its pressure corrected to DFT's, to 45% of their starting temperature, and then to 300 K in a few ps. VASP, in r²SCAN+rVV10 without spin, then relaxed each glass's atoms and volume at 0 K. Springs kept the hot anions from pairing. So fast a quench leaves more disorder than a real glass has, and the composition may really crystallise or unmix.", "cell": "Number 4 of 6. One cell's values scatter about the glass's.", "atoms_in_the_cell": {"Hf": 25, "Nb": 8, "O": 70}, "structure": {"method": "A learned potential's quench, last relaxed in r²SCAN+rVV10 by our DFT code.", "cubic_cell_side_angstrom": 10.875, "positions_angstrom": {"Hf": [[0.5, 3.31, 0.38], [9.16, 2.87, 4.83], [4.32, 2.39, 10.12], [3.45, 6.91, 5.16], [2.15, 10.6, 10.28], [5.08, 5.62, 9.31], [4.25, 3.71, 4.91], [10.35, 8.94, 9.79], [0.89, 4.78, 3.36], [1.02, 9.81, 7.01], [10.66, 0.45, 1.85], [4.18, 0.59, 7.34], [3.59, 10.48, 4.22], [0.73, 8.07, 3.7], [7.39, 6.02, 6.64], [6.6, 8.95, 8.64], [6.98, 2.92, 7.1], [0.24, 6.52, 0.91], [3.53, 8.02, 1.82], [7.59, 7.59, 0.34], [6.09, 2.32, 2.9], [5.22, 10.48, 0.81], [9.93, 1.51, 8.08], [10.2, 4.62, 8.42], [9.62, 10.43, 4.8]], "Nb": [[1.9, 7.33, 8.39], [6.57, 9.08, 5.52], [3.86, 4.76, 1.51], [2.23, 3.78, 7.33], [8.34, 4.28, 1.65], [6.2, 6.38, 3.54], [7.91, 1.21, 0.28], [2.7, 1.94, 2.12]], "O": [[3.26, 2.51, 6.29], [1.58, 7.91, 1.8], [2.65, 10.69, 6.07], [6.59, 0.63, 2.01], [8.44, 8.65, 9.45], [3.55, 0.83, 0.54], [1.02, 7.45, 10.12], [4.54, 2.72, 1.55], [0.01, 8.93, 5.42], [2.3, 9.33, 8.66], [4.05, 6.37, 3.02], [3.57, 9.25, 0.2], [1.21, 1.32, 0.58], [10.5, 9.71, 3.09], [8.65, 3.28, 8.27], [10.62, 0.41, 6.41], [5.21, 10.54, 5.58], [4.15, 1.57, 3.65], [3.63, 6.72, 8.61], [10.6, 6.55, 2.95], [1.21, 5.5, 7.93], [3.41, 3.9, 8.76], [6.31, 7.46, 1.98], [6.19, 7.68, 7.09], [10.71, 5.09, 10.28], [7.45, 7.16, 4.9], [7.81, 5.52, 2.99], [6.5, 9.32, 10.8], [2.72, 8.62, 3.97], [0.18, 10.74, 8.83], [8.91, 10.69, 1.01], [5.41, 2.07, 8.05], [0.07, 8.24, 7.97], [5.04, 10.13, 8.44], [1.84, 5.27, 1.5], [3.01, 4.97, 6.05], [9.51, 2.29, 0.91], [10.66, 4.05, 4.76], [5.96, 1.17, 10.48], [6.39, 7.05, 9.64], [5.13, 8.05, 4.61], [10.25, 4.56, 1.74], [1.71, 6.32, 4.38], [7.79, 9.79, 4.32], [5.48, 4.45, 2.89], [7.12, 2.96, 0.98], [7.53, 9.79, 7.0], [7.9, 5.53, 0.37], [2.66, 3.33, 0.42], [2.94, 3.85, 3.3], [0.94, 2.74, 2.45], [5.24, 5.56, 5.21], [9.58, 7.77, 0.6], [9.88, 1.21, 3.74], [8.99, 6.04, 7.74], [6.19, 4.78, 7.81], [4.07, 6.38, 0.51], [7.97, 3.01, 3.28], [2.33, 7.88, 6.56], [5.94, 2.67, 5.17], [0.53, 9.89, 0.41], [0.02, 2.68, 9.45], [7.94, 4.27, 5.79], [4.55, 9.72, 2.56], [8.47, 1.66, 6.32], [2.04, 0.33, 2.94], [0.4, 3.14, 7.15], [8.47, 0.89, 9.4], [2.99, 1.17, 8.92], [5.08, 4.24, 10.71]]}}, "density": {"method": "The volume that VASP's r²SCAN+rVV10 gave after the learned potential's quench.", "known_error": "It was 4% from the measured density (root mean square) in 45 oxide glasses and dense films.", "g_per_cm3": 8.17}, "thermal_conductivity": {"method": "Calculated by the harmonic theory of Allen and Feldman, in r²SCAN+rVV10 without spin, by our plane-wave PAW DFT code. That relaxed the cell's atoms again at its volume, to 0.003 eV/Å, and found its force constants by perturbation theory, at 500 eV and Γ. They were interpolated to 4×4×4 wavevectors, with the long-ranged forces of the Born charges. A mode's diffusivity sums its couplings to the others by the heat flux, and we gave that sum's delta function a Gaussian's standard deviation of 1.1 meV, which is four spacings of the lower half of the modes. The modes have Bose–Einstein statistics, and the structure is frozen at every temperature. Anharmonicity, the long free paths of sound waves, any electrons' heat and a film's interfaces are left out.", "known_error": "It usually reads low, and it failed its check on films. For about 55 bulk oxide glasses at room temperature, it gave a median 0.8 of the measured value, and 0.65 to 1.1 for eight in ten. About a quarter of those were measured as diffusivities, which we multiplied by our own heat capacities. For 19 oxide and nitride films the median was 0.8 too, but that range was 0.5 to 1.6, and it predicted the changes between one laboratory's films no better than assuming none. In–Zn and In–Ga–Zn oxides read 0.45 to 0.75, and no oxide of Hf or Zr could be checked. Other temperatures are nearly unchecked, and the cold values can be much lower still, as Si₃N₄'s was at 100 K.", "at_300_k_w_per_m_k": 0.791, "along_x_y_and_z_at_300_k_w_per_m_k": [0.769, 0.818, 0.785], "by_temperature_w_per_m_k": {"100 K": 0.371, "150 K": 0.52, "200 K": 0.638, "250 K": 0.726, "300 K": 0.791, "400 K": 0.873, "500 K": 0.92, "600 K": 0.948}}, "dielectric_response": {"method": "Perturbation theory in r²SCAN+rVV10 by our DFT code, on a shifted 2×2×2 mesh, with the ions' part from the harmonic modes at Γ. One soft mode can dominate that part in a cell.", "known_error": "These weren't themselves checked against measurements. In 356 oxide cells both constants were a median 2% above those of a method in VASP, whose static constant erred by about 25% against measured oxides. That one was 1.6 to 1.8 times too high for five of nine films with much La or Zr, and only 0.4 to 0.6 of the four highest measured constants, those of Nb₂O₅, SrTa₂O₆, LaLuO₃ and a bismuth borate.", "electronic_dielectric_constant": 4.55, "static_dielectric_constant": 20.1, "mean_born_charges_e": {"Hf": 5.1, "Nb": 5.7, "O": -2.47}}, "run_times": ["r²SCAN+rVV10 relaxation, perturbation theory with a field and Allen–Feldman sums in our DFT code (103 atoms): 824 s on 16 vCPUs (AMD EPYC)."]}